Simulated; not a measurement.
{"formula": "Ba2TiGe2O8", "space_group": "P4bm", "property": "Pockels effect", "method": {"name": "r²SCAN perturbation theory for χ⁽²⁾, the Raman tensors, the Born charges and the vibrations at Γ, in a clamped cell at 0 K and at low optical frequency", "program": "The DFT code, with our own scripts for combining those by Veithen, Gonze and Ghosez's formula", "known_error": "In our tests on ten bulk crystals with gaps over 1.5 eV in r²SCAN, a main entry was typically 16% from the measured one and 0.6 to 1.3 times it, but three or four times off against films of AlN and GaN, and other entries were rougher."}, "notes": ["r is in Voigt's notation, with x, y and z along a, b and c. Symmetry gives the entries that aren't listed, and all change sign in the inverted crystal.", "Each largest value is over all polarisations of the light and directions of the field. The field's sense, which isn't given, is the one that makes r positive, and its parts' signs follow that.", "A field E changes the refractive index n by −n³rE/2.", "The remaining notes are on the crystal's structure and ground state.", "A measured crystal that otherwise matches it is reported with a distortion to a lower symmetry, which the calculated one lacks.", "In a wide-gap oxide of Ti, V, Nb, Ta, Mo or W, the gap in r²SCAN is typically 0 to 15% below the measured edge of absorption, by our tests."], "values": {"largest_r_pm_per_V": 6.05, "largest_n3r_pm_per_V": 35.7, "largest_n3r_over_the_permittivity_along_the_field_pm_per_V": 2.05, "of_the_largest_r": {"light_polarised": "at θ = 47° from z, at any φ", "field": "at θ = 79° from z and at the light's φ", "electrons_part_pm_per_V": 1.28, "ions_part_pm_per_V": 4.77, "clamped_permittivity_along_the_field": 27.0, "vibrations_that_give_most": [{"frequency_cm-1": 35, "part_pm_per_V": 2.46, "kinetic_energy": "59% on Ba, 27% on O and 10% on Ge"}, {"frequency_cm-1": 292, "part_pm_per_V": 0.62, "kinetic_energy": "77% on O and 16% on Ge"}, {"frequency_cm-1": 226, "part_pm_per_V": 0.59, "kinetic_energy": "88% on O"}]}, "of_the_largest_n3r_over_the_permittivity": {"light_polarised": "at θ = 72° from z, at any φ", "field": "at θ = 13° from z and at the light's φ", "refractive_index": 1.82, "r_pm_per_V": 3.18, "electrons_part_pm_per_V": 1.16, "ions_part_pm_per_V": 2.02, "clamped_permittivity_along_the_field": 9.38, "vibrations_that_give_most": [{"frequency_cm-1": 118, "part_pm_per_V": 1.3, "kinetic_energy": "48% on Ba, 30% on O and 14% on Ti"}, {"frequency_cm-1": 509, "part_pm_per_V": -0.47, "kinetic_energy": "77% on O and 22% on Ge"}]}, "r_pm_per_V": {"r51": 5.96, "r13": 2.81, "r33": -0.79}, "electrons_parts_pm_per_V": {"r51": 1.23, "r13": 1.19, "r33": -0.54}, "ions_parts_pm_per_V": {"r51": 4.73, "r13": 1.62, "r33": -0.25}, "refractive_indices_for_light_polarised": {"across c": 1.823, "along c": 1.789}}, "structure": {"cell": {"a": 8.762, "c": 5.365}, "sites": [["Ba", "4c", 0.172, 0.672, 0], ["Ti", "2a", 0, 0, 0.4425], ["Ge", "4c", 0.3681, 0.8681, 0.4784], ["O", "2a", 0, 0, 0.7568], ["O", "2b", 0.5, 0, 0.3414], ["O", "4c", 0.3729, 0.8729, 0.7972], ["O", "8d", 0.0806, 0.1985, 0.3296]], "relaxed_in": "r²SCAN", "starting_structure": "a measured one from the Crystallography Open Database"}, "ground_state": {"method": "r²SCAN", "program": "dft", "energy_above_hull_meV_per_atom": 9, "magnetic_order": "none"}, "notes_on_the_results": {"notes": ["The electrons' response keeps r²SCAN's own gap, which is about 4.6 eV on its k-mesh, though a mesh can miss the band edges. The cell is clamped, as above its acoustic resonances, so the part that a piezoelectric strain adds is left out.", "An assumed error of 0.06 eV/Å² in the force constants could change the largest r by about 0.81 pm/V.", "The product n³r is largest for about the same light and field as r.", "The remaining notes are on the crystal's structure and ground state.", "The crystal's relaxation began in space group Cmm2 with 26 atoms in the primitive cell, and ended within 0.03 Å of the higher symmetry of space group P4bm."]}, "run_times": {"this_property": ["r²SCAN DFPT Raman tensors and χ⁽²⁾ with their ground state (26 atoms, 12 k-points, 96-point k-mesh for the field's response in a reduced basis): 24 min on 16 vCPUs (AMD EPYC).", "r²SCAN DFPT Γ-point phonons, permittivity and Born charges with their ground state (26 atoms, 24 k-points): 15 min on 16 vCPUs (Intel Xeon).", "Together these used 10 vCPU-hours."]}}